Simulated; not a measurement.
{"formula": "LaRu2B2", "space_group": "I4/mmm", "property": "orbital make-up of the electronic states", "method": {"name": "r²SCAN, with Löwdin's projections of the states", "program": "our DFT code", "known_error": "In our tests on 61 crystals, our DFT code and VASP agreed within 0.05 eV on a centre and 1 point on a share nine times in ten, but another choice of orbitals often changes a share by 10 to 60% of itself, and typically moves a centre by 0.1 eV, or by 0.3 for an early metal's d and 0.7 for a metal's p."}, "notes": ["Our DFT code projects the states on free atoms' orbitals, made orthogonal by Löwdin's method, and our own script averages over energy, so counts and shares are approximate.", "A shell's centre is the mean energy of the middle 80% of its filled states, over all its element's atoms, and its marks are the means around their 10% and 90% points. Its count includes its share of the bonds, so a formally empty shell has one too.", "Energies are from the Fermi level, and states are counted down to −12 eV, or −17 for La 5d and B 2p. A shell may have gaps between its marks, so its centre is a mean and needn't be a level. Weight in a distant band can pull a mark far out, and the centre too.", "Densities of states are of both spins, and are converged to about 5%, except beside narrow peaks and in dips. Those at the Fermi level are averaged over about 0.1 eV, so beside a steep edge they take in its tail.", "The rest of the states lies in shells that aren't named, such as most elements' outer s, or in no orbital, as between the atoms. Most metals' empty p shells aren't projected on, so their neighbours' counts and shares take in part of that weight.", "The d shell of La is wide enough to take in part of the neighbours' states, so its weight in the filled states and at the Fermi level can be too high.", "The f shell of La is empty in the free atom, so its count is mixed in from other states, and its weight in the filled states and at the Fermi level depends much on the projection."], "structure": {"cell": {"a": 4.031, "c": 9.898}, "sites": [["La", "2a", 0, 0, 0], ["Ru", "4d", 0, 0.5, 0.25], ["B", "4e", 0, 0, 0.3123]], "relaxed_in": "r²SCAN", "starting_structure": "a calculated one from the Alexandria database"}, "values": {"filled_shells": {"La 5d": {"electrons_per_atom": 1.8, "centre_eV": -2.76, "lower_mark_eV": -6.9, "upper_mark_eV": -0.4}, "La 4f": {"electrons_per_atom": 0.2, "centre_eV": -2.06, "lower_mark_eV": -5.1, "upper_mark_eV": -0.4}, "Ru 4d": {"electrons_per_atom": 7.2, "centre_eV": -2.86, "lower_mark_eV": -5.9, "upper_mark_eV": -0.8}, "B 2p": {"electrons_per_atom": 2.3, "centre_eV": -3.43, "lower_mark_eV": -5.3, "upper_mark_eV": -1.3}}, "states_at_the_fermi_level_per_eV_per_atom": 0.42, "mean_states_per_eV_per_atom_in_ranges_from_the_fermi_level": {"−1.5 to 0 eV": 0.6, "−0.3 to 0 eV": 0.44, "0 to 0.3 eV": 0.51, "0 to 1.5 eV": 0.39}, "shares_at_the_fermi_level_percent": {"Ru 4d": 41, "La 5d": 29, "B 2p": 21, "La 4f": 2, "the rest": 7}, "states_at_the_fermi_level_per_eV_per_atom_of_its_element": {"La 5d": 0.62, "La 4f": 0.04, "Ru 4d": 0.43, "B 2p": 0.22}}, "ground_state": {"method": "r²SCAN", "program": "our DFT code", "energy_above_hull_meV_per_atom": 63, "magnetic_order": "none"}, "notes_on_the_results": {"notes": ["Within 1.5 eV of the Fermi level the density of states, per eV and atom and averaged over about 0.1 eV, is highest (1.21) at the lower end of that range. Within 1.5 eV of the Fermi level it is lowest (0.20) at +0.55 eV.", "The remaining notes are on the crystal's structure and ground state.", "The crystal lies 63 meV per atom above another structure of this formula, one built by analogy with a form of PrRu₂B₂, in space group Fddd."]}, "run_times": {"this_property": ["Our DFT code, r²SCAN single point with density of states (5 atoms, 10×10×10 k-mesh, 18×18×18 k-mesh for the density of states): 45 s on 4 vCPUs (Intel Xeon)."]}}